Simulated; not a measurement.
{"property": "adsorption energy", "adsorbate": "acetone", "adsorbate_name": "acetone", "adsorbate_formula": "C3H6O", "surface": "bare α-MoO₃(010)", "series": ["Adsorption of aldehydes and ketones on bare α-MoO₃(010), changing the groups on the carbonyl", "Adsorption of acetone on bare oxides, changing the oxide"], "definition": "The energy of the slab with one adsorbate, less those of the relaxed clean slab and the free adsorbate, so that a negative one means binding. It has no zero-point, thermal or spin–orbit term.", "method": "Plane-wave PAW DFT, with a dipole correction and Gaussian smearing of 0.01 eV, extrapolated to none. r²SCAN+rVV10 relaxed the slabs at a cutoff of 570 eV with a shifted 2×2 mesh. rev-vdW-DF2, RPBE-D3, HSE06-D3 and ωB97M-V are self-consistent single points on those structures, at 510 eV (570 for ωB97M-V). D3 is the dftd3 library's, with zero damping for RPBE and Becke–Johnson damping for HSE06. The free adsorbate is in a box, at Γ, relaxed from a conformer that the learned potential OrbMol chose. The DFT code's cutoffs are the middle of a smooth edge, and its single points have its search for lower electronic states. The slab's runs have no spin, and that with the adsorbate was tested for a magnetic state.", "slab": "The slab was cut from the bulk crystal, with one double layer of octahedra, of which the lower Mo and two in three of their O are held. Its cell has 54 O and 18 Mo, and one adsorbate on one side, which is 0.77 per nm².", "search": "The learned potential PET-MAD with D3 and another learned potential proposed poses from 240 starts and 48 further moves. DFT took a few steps in 10 trials, and went on to relax 4. The search was for the whole molecule, and didn't look for its reactions, whose products may lie much lower. Starts were put in contact, so a barrier may lie between the gas and a structure here.", "known_errors": "Against 25 measured energies of small molecules on bare MgO, TiO₂ and ZnO, r²SCAN+rVV10 passed our check. It missed them by 0.12 eV on average (20% of their mean), always binding too strongly, and changes between like cases by 0.08 eV (23%). The other methods' errors in the energies were 9% in rev-vdW-DF2, 17% in RPBE-D3, 24% in HSE06-D3 and 19% in ωB97M-V. In 76 adsorptions of molecules on silicon and, less often, its oxide and nitride, mostly weak ones, the mean differences from our values corrected to CCSD(T) were 8% (0.05 eV) for r²SCAN+rVV10, 10% for rev-vdW-DF2, 12% for ωB97M-V, 15% for RPBE-D3 and 17% for HSE06-D3. In 70 random cases, two searches that were at least as thorough as this one differed by over 0.05 eV in five (by up to 1.2 eV, or about 50%), and in a sixth only one of them found a minimum with the molecule whole. So a lower structure is missed in a few per cent or more. In 25 cases, 1.3 to 2 times the area moved the energy by 0.02 eV on average (1%), and 0.19 at most. In 27 cases on nine crystalline faces, a slab half as thick again moved it by 0.01 eV on average (1%) and 0.08 at most, but on rutile TiO₂(110) the thickness moved it by up to 0.3 eV (12%).", "notes": ["The face's indices are those of the setting Pbnm. The slab is one sheet, which is too thin for a step that removes Mo."], "adsorption_energy_eV": {"r²SCAN+rVV10": -0.56, "rev-vdW-DF2": -0.41, "RPBE-D3": -0.36, "HSE06-D3": -0.43, "ωB97M-V": -0.54}, "agreement": "The 5 functionals agree on the sign. They span 0.20 eV, or 36% of r²SCAN+rVV10's value.", "log10_of_the_desorption_rate_per_s": {"about": "Only an estimate, which takes the binding energy for the barrier. Its prefactor of 1e16 per second is assumed, and could be off by two or three powers of ten. Each 0.1 eV of error in the energy is about another, and r²SCAN+rVV10 mostly binds too strongly, so the true rate is probably higher, and may lie outside the range. A reaction may come first.", "150 °C": {"r²SCAN+rVV10": 9, "range_over_the_functionals": [9, 12]}, "300 °C": {"r²SCAN+rVV10": 11, "range_over_the_functionals": [11, 13]}}, "in_r²SCAN+rVV10": {"geometry": {"about": "A bond here is a distance within 0.4 Å of the sum of two covalent radii, or 0.3 Å with H.", "binding": "No atom of it is within bonding distance of the surface, and it has no ordinary hydrogen bond.", "pair_that_comes_nearest_to_a_bond_ang": {"adsorbate O to surface Mo": 3.23}, "height_of_its_lowest_O_over_the_outermost_O_ang": 0.36, "largest_move_in_the_slab_but_for_H_ang": {"O": 0.19}, "shortest_distance_to_its_periodic_images_ang": 7.45}, "parts_of_the_energy_eV": {"straining_the_slab": 0.09, "straining_the_adsorbate": 0.02, "joining_the_two_in_those_shapes": -0.67}, "rVV10's_term_within_the_whole_eV": -0.27, "bader_charges_e": {"net_on_the_adsorbate's_atoms": 0.04}, "dipole_of_the_free_adsorbate_debye": 3.07, "shift_of_the_vacuum_level_on_adsorption_eV": -0.9, "other_relaxed_structures": [{"binding": "Its O is bonded to 1 Mo of the surface; 1 of its C is bonded to 1 O of the surface.", "closest_bonds": ["adsorbate O (which had bonds to 1 C) to surface Mo (which had bonds to 6 O), 1.93 Å", "adsorbate C (which had bonds to 2 C and 1 O) to surface O (which had bonds to 1 Mo), 1.42 Å"], "energy_from_the_same_zero_eV": -0.43}], "structure": {"about": "In Å, from the slab's nearest atom, with z along the outward normal.", "cell_ang": [[11.036, 0.0, 0.0], [0.0, 11.71, 0.0], [0.0, 0.0, 27.0]], "adsorbate": ["C 1.91 3.13 2.43", "C 2.01 1.89 1.58", "C 2.07 0.58 2.31", "O 2.02 1.96 0.36", "H 0.88 3.21 2.78", "H 2.55 3.05 3.31", "H 2.16 4.01 1.85", "H 3.06 0.50 2.79", "H 1.94 -0.26 1.64", "H 1.33 0.55 3.11"], "nearest_atoms_of_the_slab": ["O 0.00 0.00 0.00", "O 3.97 4.04 0.02", "O 4.04 0.00 0.00", "O 0.07 4.04 0.02", "O 3.90 1.97 -1.84", "O 0.15 1.97 -1.84", "O 2.02 3.83 -2.14", "O 2.02 -0.06 -2.13", "Mo 3.87 0.23 -1.64", "Mo 0.17 0.23 -1.64", "Mo 3.87 4.13 -1.64", "Mo 0.17 4.13 -1.64"]}}, "orbital_levels_from_the_vacuum_eV": {"about": "A thin slab's edges differ from a thick crystal's, and may be those of either face. An empty level within 1.2 eV of the vacuum is left out.", "r²SCAN+rVV10": {"clean_slab_over_the_whole_zone": {"highest_filled": -8.9, "lowest_empty": -6.58}, "free_adsorbate": {"highest_filled": -5.9, "lowest_empty": -1.28}, "clean_slab_on_the_mesh": {"highest_filled": -9.01, "lowest_empty": -6.4}, "with_the_adsorbate_on_the_mesh": {"highest_filled": -6.34, "lowest_empty": -5.49, "shares_of_those_on_the_adsorbate": [0.95, 0.0]}}, "HSE06": {"clean_slab_over_the_whole_zone": {"highest_filled": -9.62, "lowest_empty": -6.35}, "free_adsorbate": {"highest_filled": -6.85}, "clean_slab_on_the_mesh": {"highest_filled": -9.74, "lowest_empty": -6.15}, "with_the_adsorbate_on_the_mesh": {"highest_filled": -7.17, "lowest_empty": -5.26, "shares_of_those_on_the_adsorbate": [0.96, 0.0]}}}, "runs_below": "They are those on the slab with its adsorbate, and any that ran out of memory. The references' had like inputs, and are left out with their warnings. The first steps were stopped after six on purpose, which the DFT code can call a failure.", "run_times": ["relaxations with a learned potential, and not DFT (82 atoms): 28 s on one shared H100.", "search for poses with the learned potential PET-MAD-S 1.6.0 and D3 (82 atoms): 1,377 s on 16 vCPUs (AMD EPYC).", "r²SCAN+rVV10 first steps from several poses in the DFT code, 3 runs (82 atoms): 623 to 1,319 s each on 8 vCPUs (AMD EPYC, Intel Xeon).", "r²SCAN+rVV10 relaxation, 4 runs (82 atoms): 63 to 237 s each on 8 vCPUs (AMD EPYC, Intel Xeon).", "r²SCAN+rVV10 single point, 3 runs (82 atoms): 359 to 1,641 s each on 8 vCPUs (AMD EPYC, Intel Xeon).", "rev-vdW-DF2 and RPBE single points (82 atoms): 91 s on 8 vCPUs (AMD EPYC).", "HSE06 single point (82 atoms): 1,264 s on 8 vCPUs (Intel Xeon).", "run in the DFT code that needed more memory: 922 s on 8 vCPUs (AMD EPYC).", "ωB97M-V single point (82 atoms): 1,384 s on 16 vCPUs (AMD EPYC)."]}